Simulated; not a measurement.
{"formula": "Sr2CoO4", "space_group": "Cmce", "property": "relaxed structure and formation energy", "method": {"name": "r²SCAN+U (U = 2.3 eV on Co)", "program": "dft", "known_error": "On oxides and halides with a U in our tests, it missed measured formation enthalpies by 0.03 eV per atom and volumes by 1% on average. Its competing phases and elements may have used any of our builds. Put on one zero, their energies agreed within 0.13 meV per atom in nine of ten, but about one magnetic run in fifty ended in another state."}, "notes": ["A learned potential took the relaxation's first steps, and DFT finished it. No distortion of lower symmetry was looked for, except any that an order of spins or orbitals brings, so the crystal may be unstable against one.", "The hull is built from a list of measured and predicted phases of these elements, in the same method. Most of those were relaxed by a learned potential and then loosely by DFT, which in a few left the potential's cell as it was.", "The energies of the metals with a U, and of O₂, F₂ and Cl₂, each have a shift that is fitted to measured formation enthalpies.", "A label such as O1 counts that element's sites, in the structure's order.", "The formation energy is relative to fcc Sr (ferromagnetic in r²SCAN, unlike the real metal; the moments lower that metal by about 8 meV per Sr atom), Co's fitted energy and O₂'s fitted energy.", "In our tests on oxides, the gap in r²SCAN with a U missed measured ones by 0.5 eV on average, and was about as often too wide as too narrow.", "r²SCAN+U can choose the wrong magnetic order, or give one to a crystal that really has none."], "caution": "Some of these results are doubtful; see the notes after them.", "values": {"formation_energy_eV_per_atom": -2.284, "energy_above_hull_meV_per_atom": 0, "band_gap_eV": 0.78, "gap_is_direct": false, "least_direct_gap_eV": 0.91, "density_g_per_cm3": 5.39, "volume_Å3_per_atom": 13.13, "magnetic_order": "ferromagnetic", "kind_of_order_is_decided_in_this_method": false, "net_moment_μB_per_formula_unit": 3.0, "dimensions_of_bonding": 3, "is_polar": false, "nearest_neighbours_Å": {"Co–O": 1.76, "Sr–O": 2.47}, "neighbours": {"Sr": "9 O (1 at 2.47, 4 at 2.64 and 4 at 2.71 Å)", "Co": "6 O (2 at 1.76, 2 at 1.99 and 2 at 2.07 Å, the nearest two 180° apart) [CoO₆ octahedron, uneven bonds]", "O1": "1 Co at 1.99 Å and 5 Sr (1 at 2.47 and 4 at 2.71 Å)", "O2": "2 Co at 1.76 and 2.07 Å (180° apart) and 4 Sr at 2.64 Å"}, "shortest_distances_of_other_pairs_Å": {"Sr–Co": 3.26, "Sr–Sr": 3.63, "Co–Co": 3.83}, "lowest_mixture_of_other_formulas": [{"formula": "Sr6Co5O15", "space_group": "R3", "share_of_atoms": 0.743, "formation_energy_eV_per_atom": -2.112, "structure_is_from": "the Materials Project"}, {"formula": "SrO", "space_group": "Fm-3m", "share_of_atoms": 0.171, "formation_energy_eV_per_atom": -3.05, "structure_is_from": "the Materials Project"}, {"formula": "SrO2", "space_group": "C2/c", "share_of_atoms": 0.086, "formation_energy_eV_per_atom": -2.196, "structure_is_from": "OQMD"}], "energy_above_that_mixture_meV_per_atom": -5}, "structure": {"cell": {"a": 12.538, "b": 5.415, "c": 5.415}, "sites": [["Sr", "8d", 0.3552, 0, 0], ["Co", "4a", 0, 0, 0], ["O", "8d", 0.1585, 0, 0], ["O", "8f", 0, 0.2301, 0.2301]], "relaxed_in": "r²SCAN+U (U = 2.3 eV on Co)", "before_relaxation": {"source": "a calculated one from the Alexandria database", "space_group": "P-1", "cell": {"a": 5.495, "b": 6.828, "c": 10.345, "alpha": 103.42, "beta": 90.62, "gamma": 90.32}, "sites": [["Sr", "2i", 0.0051, 0.0341, 0.3194], ["Sr", "2i", 0.0051, 0.462, 0.1767], ["Sr", "2i", 0.499, 0.2156, 0.9277], ["Sr", "2i", 0.4993, 0.2871, 0.5708], ["Co", "1a", 0, 0, 0], ["Co", "1g", 0, 0.5, 0.5], ["Co", "2i", 0.4997, 0.252, 0.2524], ["O", "2i", 0.0007, 0.7293, 0.4243], ["O", "2i", 0.0009, 0.7612, 0.0807], ["O", "2i", 0.2245, 0.8845, 0.8842], ["O", "2i", 0.2457, 0.3794, 0.3803], ["O", "2i", 0.2579, 0.6373, 0.6367], ["O", "2i", 0.2782, 0.1313, 0.132], ["O", "2i", 0.4972, 0.5119, 0.8282], ["O", "2i", 0.4968, 0.9884, 0.6694]]}}, "notes_on_the_results": {"notes": ["The crystal's relaxation began in space group P-1 with 28 atoms in the primitive cell, and ended within 0.03 Å of the higher symmetry of space group Cmce.", "Through its 9 O, Sr shares faces with 5 Sr and 4 Co, edges with 4 Sr, and corners with 8 Sr and 1 Co. Through its 6 O, Co shares faces with 8 Sr, and corners with 2 Sr and 4 Co (Co–O–Co 180°).", "The SrO₂ in the mixture lies 9 meV per atom below a measured form, which is in space group I4/mmm (COD 1010114).", "Another structure of this formula, one from the Materials Project in space group C2/m, lies 5 meV per atom above the crystal, which counts as a tie, and has nearly the same volume.", "Another structure of this formula, one from the Materials Project in space group I4/mmm, lies 16 meV per atom above the crystal.", "The magnetic order is undecided, since the lowest states are too close to rank with confidence.", "Occupations of the d shells' natural orbitals, out of 1 for each spin, with U = 2.3 eV on Co: Co, majority 1.00 × 3, 0.96, 0.75 and minority 0.99, 0.46, 0.31, 0.27, 0.22.", "The electrons with a U may settle in several states, and this is the lowest that a search found in this cell.", "The band gap runs from the top of the valence bands at a point near k = (0.94, 0.37, 0) in the majority spin to the bottom of the conduction bands at Γ in the other. The least direct gap within one spin lies at the zone-boundary point k = (1, 0, 0). Here k is in the reciprocal axes of the conventional cell."]}, "run_times": {"relaxation_and_ground_state": ["The learned potential PET-OMat, first guess at the structure, which DFT may not use (28 atoms): 8 s on 4 vCPUs (AMD EPYC).", "r²SCAN+U single point, 25 runs: from 7 s (28 atoms, 60 k-points, light settings) to 1.7 min (112 atoms, 16 k-points, spin-polarised, light settings) on 16 vCPUs, summing to 16 min.", "r²SCAN+U single point, 2 runs (28 atoms, 18 k-points, spin-polarised, light settings): 20 to 27 s each on 4 vCPUs (AMD EPYC).", "r²SCAN+U search for the lowest filling of the orbitals, 2 runs (28 atoms, 8 k-points, spin-polarised, light settings): 28 s to 5.1 min each on 4 vCPUs (AMD EPYC).", "r²SCAN+U relaxation, 7 runs: from 45 s (28 atoms, 64 k-points, 8 steps) to 5.0 min (56 atoms, 36 k-points, spin-polarised, 7 steps) on 16 vCPUs (AMD EPYC), summing to 15 min.", "r²SCAN+U single point with band energies, 2 runs (14 atoms, 200 k-points, spin-polarised): 12 s (bands at 26 k-points) and 17 s (bands at 133 k-points) on 16 vCPUs (AMD EPYC).", "Together these used 8.7 vCPU-hours."]}}